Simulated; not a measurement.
{"formula": "BiCrS2", "space_group": "P2_1/m", "property": "band gap", "method": {"name": "HSE06, without phonons or spin–orbit coupling", "program": "dft", "known_error": "In our tests HSE06 left no gap in two magnets that are measured to have one of about 1 eV or more."}, "notes": ["The calculation keeps the crystal's symmetry, so it could miss a gap that needs orbitals or charges to order, or atoms to pair.", "The remaining notes are on the crystal's structure and ground state.", "Without a U, r²SCAN+rVV10 can turn an insulating sulfide or selenide with moments into a metal, as r²SCAN did GaV₄S₈ in our tests, though most such metals had no gap in HSE06 either.", "r²SCAN+rVV10 can give a metal moments that are too large, or that the real one lacks, and can choose the wrong order."], "caution": "The crystal's structure or ground state is in some doubt; see the notes after the results.", "structure": {"cell": {"a": 5.999, "b": 3.51, "c": 8.422, "beta": 104.04}, "sites": [["Bi", "2e", 0.25, 0.25, 0.0033], ["Cr", "2e", 0.7543, 0.25, 0.4992], ["S", "2e", 0.1402, 0.25, 0.6617], ["S", "2e", 0.3619, 0.25, 0.3452]], "relaxed_in": "r²SCAN+rVV10", "starting_structure": "a calculated one from the Alexandria database"}, "values": {"band_gap_eV": 0.0}, "ground_state": {"method": "r²SCAN+rVV10", "program": "dft", "energy_above_hull_meV_per_atom": 0, "band_gap_eV": 0.0, "band_gap_with_spin_orbit_eV": 0.0, "magnetic_order": "antiferromagnetic"}, "notes_on_the_results": {"notes": ["The remaining notes are on the crystal's structure and ground state.", "The crystal's relaxation began in space group P3m1 with 4 atoms in the primitive cell, and didn't keep that symmetry.", "The pattern of the opposed spins is in doubt, since the order that was lowest in rougher runs seems to lack a change of structure by which the ground state gained."]}, "run_times": {"this_property": ["HSE06 single point with band energies (16 atoms, 48 k-points, bands at 8 k-points, spin-polarised): 82 s on 16 vCPUs (AMD EPYC).", "HSE06 single point with band energies (16 atoms, 48 k-points, bands at 8 k-points, spin-polarised): 62 s on 32 vCPUs (AMD EPYC).", "PBEsol+U single point, 6 runs (16 atoms, 8 k-points, spin-polarised): 9 to 15 s each on 4 vCPUs (AMD EPYC), summing to 67 s.", "PBEsol+U search for the lowest filling of the orbitals (16 atoms, 8 k-points, spin-polarised, light settings): 23 s on 4 vCPUs (AMD EPYC).", "Together these used 61 vCPU-minutes."]}}